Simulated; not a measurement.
{"series": "Core levels of the products of the adsorption of the compounds MF6 on bare Si₀.₅Ge₀.₅(100), with buckled dimers (p(2×2))", "what_changes": "the central atom M", "about": "These values are gathered from the members' own records, and the series may have further members that aren't given here. A pair of members is compared in the methods that have both. The methods disagree on it if two put it in opposite orders, each by more than any stated margin, and it's otherwise too close to tell if one is within that margin. Signs are counted likewise. A percentage is null where the mean size is within the margin. Agreement between methods doesn't show that they're right.", "quantities": [{"quantity": "shift of the named atom's line from the free molecule's, in eV", "methods_and_checks": ["Plane-wave PAW DFT in VASP 6.6.1, as the difference of total energies with and without a core hole, corrected on a surface for the hole's periodic images. Each functional takes the same structure, which r²SCAN+rVV10 in our DFT code relaxed, mostly from a learned potential's proposal. Each element's binding energies are tied to one measured line, so the functionals' agreement on their size shows little, and it's their changes between members that test them. The runs have a frozen core, and on our test molecules r²SCAN's 2p shifts of Al, Si, P and S were on average 6 to 7% larger than all-electron PySCF's, by up to 0.6 eV, and some metals' were off by as large a share or more. A small shift whose initial- and final-state parts nearly cancel can be off by a larger one. A member with unlike atoms of an element gives the sort that its note names. Unless the quantity names an element, that atom can be of another element from one member to the next, as the one that binds comes first. Outside metals each face has its own zero, its vacuum level, so a change of binding energy between faces includes that of their potentials, and spectra wouldn't show it as it stands. Members can differ in their site and coverage, and their own records have the known errors."], "members": [{"member": "SF6", "note": "2p3/2 of S in F3S, bonded to 3 F, and to Ge of the surface; counted from free SF6's S bonded to 6 F; its own record has a doubt; its sort is unchecked against measurements. Its energy was slow to settle, probably as electrons drifted into a level that the hole pulls down, so every functional's value may include some or all of that transfer.", "r²SCAN": -8.98, "HSE06": -9.01, "PBEsol": -8.67}, {"member": "WF6", "note": "4f7/2 of W in F5W, bonded to 5 F, and to 2 Ge of the surface; counted from free WF6's W bonded to 6 F; its own record has a doubt; its sort is unchecked against measurements. Its energy was slow to settle, probably as electrons drifted into a level that the hole pulls down, so every functional's value may include some or all of that transfer.", "r²SCAN": -6.21, "HSE06": -6.54, "PBEsol": -5.95}], "agreement": {"margin": 0.1, "all methods": {"on_each_member's_sign": {"agree": 2, "disagree": 0}, "on_each_pair's_order": {"agree": 1, "disagree": 0}}, "HSE06 against r²SCAN": {"on_each_member's_sign": {"agree": 2, "disagree": 0}, "on_each_pair's_order": {"agree": 1, "disagree": 0}, "mean_difference": -0.18, "mean_absolute_difference_as_percent_of_the_mean_size": 2.4, "mean_absolute_difference_in_changes_between_members_as_percent_of_their_mean_size": 10.8}, "PBEsol against r²SCAN": {"on_each_member's_sign": {"agree": 2, "disagree": 0}, "on_each_pair's_order": {"agree": 1, "disagree": 0}, "mean_difference": 0.285, "mean_absolute_difference_as_percent_of_the_mean_size": 3.8, "mean_absolute_difference_in_changes_between_members_as_percent_of_their_mean_size": 1.8}}}, {"quantity": "F 1s binding energy from the clean face's vacuum level, in eV", "methods_and_checks": ["Plane-wave PAW DFT in VASP 6.6.1, as the difference of total energies with and without a core hole, corrected on a surface for the hole's periodic images. Each functional takes the same structure, which r²SCAN+rVV10 in our DFT code relaxed, mostly from a learned potential's proposal. Each element's binding energies are tied to one measured line, so the functionals' agreement on their size shows little, and it's their changes between members that test them. The runs have a frozen core, and on our test molecules r²SCAN's 2p shifts of Al, Si, P and S were on average 6 to 7% larger than all-electron PySCF's, by up to 0.6 eV, and some metals' were off by as large a share or more. A small shift whose initial- and final-state parts nearly cancel can be off by a larger one. A member with unlike atoms of an element gives the sort that its note names. Unless the quantity names an element, that atom can be of another element from one member to the next, as the one that binds comes first. Outside metals each face has its own zero, its vacuum level, so a change of binding energy between faces includes that of their potentials, and spectra wouldn't show it as it stands. Members can differ in their site and coverage, and their own records have the known errors."], "members": [{"member": "SF6", "note": "1s of F, bonded to Si of the surface; its sort is unchecked against measurements", "r²SCAN": 690.32, "HSE06": 690.17, "PBEsol": 690.23}, {"member": "WF6", "note": "1s of F in F5W, bonded to W, and to Si of the surface; its own record has a doubt; its sort is unchecked against measurements. Its energy was slow to settle, probably as electrons drifted into a level that the hole pulls down, so every functional's value may include some or all of that transfer.", "r²SCAN": 691.07, "HSE06": 690.92, "PBEsol": 690.96}], "agreement": {"margin": 0.1, "all methods": {"on_each_member's_sign": {"agree": 2, "disagree": 0}, "on_each_pair's_order": {"agree": 1, "disagree": 0}}, "HSE06 against r²SCAN": {"on_each_member's_sign": {"agree": 2, "disagree": 0}, "on_each_pair's_order": {"agree": 1, "disagree": 0}, "mean_difference": -0.15, "mean_absolute_difference_as_percent_of_the_mean_size": 0.0, "mean_absolute_difference_in_changes_between_members_as_percent_of_their_mean_size": 0.0}, "PBEsol against r²SCAN": {"on_each_member's_sign": {"agree": 2, "disagree": 0}, "on_each_pair's_order": {"agree": 1, "disagree": 0}, "mean_difference": -0.1, "mean_absolute_difference_as_percent_of_the_mean_size": 0.0, "mean_absolute_difference_in_changes_between_members_as_percent_of_their_mean_size": 2.7}}}, {"quantity": "shift from the substrate's own line, of a surface atom that the species has changed, in eV", "methods_and_checks": ["Plane-wave PAW DFT in VASP 6.6.1, as the difference of total energies with and without a core hole, corrected on a surface for the hole's periodic images. Each functional takes the same structure, which r²SCAN+rVV10 in our DFT code relaxed, mostly from a learned potential's proposal. Each element's binding energies are tied to one measured line, so the functionals' agreement on their size shows little, and it's their changes between members that test them. The runs have a frozen core, and on our test molecules r²SCAN's 2p shifts of Al, Si, P and S were on average 6 to 7% larger than all-electron PySCF's, by up to 0.6 eV, and some metals' were off by as large a share or more. A small shift whose initial- and final-state parts nearly cancel can be off by a larger one. A member with unlike atoms of an element gives the sort that its note names. Unless the quantity names an element, that atom can be of another element from one member to the next, as the one that binds comes first. Outside metals each face has its own zero, its vacuum level, so a change of binding energy between faces includes that of their potentials, and spectra wouldn't show it as it stands. Members can differ in their site and coverage, and their own records have the known errors."], "members": [{"member": "SF6", "note": "2p3/2 of surface Si bonded to Si and 2 Ge, and to F of the species; its sort is unchecked against measurements", "r²SCAN": 1.17, "HSE06": 1.2, "PBEsol": 1.05}, {"member": "WF6", "note": "3d5/2 of surface Ge bonded to 2 Ge and Si, and to W of the species; its sort is unchecked against measurements", "r²SCAN": 0.16, "HSE06": 0.31, "PBEsol": 0.1}], "agreement": {"margin": 0.1, "all methods": {"on_each_member's_sign": {"agree": 1, "disagree": 0, "too_close_to_tell": 1}, "on_each_pair's_order": {"agree": 1, "disagree": 0}}, "HSE06 against r²SCAN": {"on_each_member's_sign": {"agree": 2, "disagree": 0}, "on_each_pair's_order": {"agree": 1, "disagree": 0}, "mean_difference": 0.09, "mean_absolute_difference_as_percent_of_the_mean_size": 13.5, "mean_absolute_difference_in_changes_between_members_as_percent_of_their_mean_size": 11.9}, "PBEsol against r²SCAN": {"on_each_member's_sign": {"agree": 1, "disagree": 0, "too_close_to_tell": 1}, "on_each_pair's_order": {"agree": 1, "disagree": 0}, "mean_difference": -0.09, "mean_absolute_difference_as_percent_of_the_mean_size": 13.5, "mean_absolute_difference_in_changes_between_members_as_percent_of_their_mean_size": 5.9}}}]}